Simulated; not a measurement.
{"formula": "CaMnSnO4", "space_group": "Imma", "property": "altermagnetism and spin splitting", "method": {"name": "r²SCAN+U (U = 1.7 eV on Mn)", "program": "dft", "known_error": "Its classing of a given order agreed with a second analysis for all 137 antiferromagnets in our tests, so it is as sure as the calculated order and structure."}, "notes": ["These values belong to the calculated collinear order, which may well not be the real one, and another order would have others.", "The values leave out spin–orbit coupling.", "The remaining notes are on the crystal's structure and ground state.", "In our tests on oxides of divalent Mn or Ni, the gap in r²SCAN with a U was mostly too narrow, by up to 1.8 eV.", "r²SCAN+U can choose the wrong magnetic order, or give one to a crystal that really has none."], "structure": {"cell": {"a": 6.379, "b": 6.423, "c": 9.354}, "sites": [["Ca", "4e", 0, 0.25, 0.613], ["Mn", "4a", 0, 0, 0], ["Sn", "4c", 0.25, 0.25, 0.25], ["O", "8h", 0, 0.0333, 0.2446], ["O", "8i", 0.2288, 0.25, 0.0323]], "relaxed_in": "r²SCAN+U (U = 1.7 eV on Mn)", "starting_structure": "a calculated one from the Alexandria database"}, "values": {"is_altermagnet": false, "largest_spin_moment_within_a_sphere_μB": 4.26, "best_other_order_less_best_altermagnet_meV_per_magnetic_atom": -2.3}, "ground_state": {"method": "r²SCAN+U", "program": "dft", "energy_above_hull_meV_per_atom": 52, "magnetic_order": "antiferromagnetic"}, "notes_on_the_results": {"notes": ["In the calculated order, spins are opposed in all of the Mn–Mn pairs at 3.21 Å. The real crystal's pattern can be another.", "It isn't an altermagnet, since a translation takes one spin's atoms to the other's, which makes the two spins' bands the same at every k-point. Of the orders that were searched, the best altermagnet lies 2.3 meV per Mn higher. That compares the best order of each sort on the structure and k-points of the search's rougher runs, and so leaves out what each gains by relaxing."]}}